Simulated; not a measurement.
{"formula": "RbNpO4", "space_group": "P2_1/c", "property": "effective masses", "method": {"name": "r²SCAN without spin–orbit coupling or phonons, as the bare bands' conductivity masses, averaged over each edge's carriers at 300 K", "program": "The DFT code and BoltzTraP2 26.3.1"}, "notes": ["A carrier's mass is the harmonic mean over directions.", "The distance to the next band is the least at one k-point, among the states within 0.1 eV of the edge.", "A density-of-states mass gives the effective density of states at 300 K, and can lie under the conductivity mass where a band isn't parabolic.", "Values are capped at 50 mₑ. A heavier mass is only rough, and the interpolation's noise can make it far too light.", "In reality an actinide's 5f bands are much changed by spin–orbit coupling and by correlation, which are left out, so the figures for any edge that is made of them are only a rough guide.", "Coordinates of k are in the reciprocal axes of the conventional cell.", "The remaining notes are on the crystal's structure and ground state.", "Where empty 5f levels set the gap, that in r²SCAN can be far narrower than a hybrid functional's, and we haven't tested it against measurement.", "With spin–orbit coupling a gap in r²SCAN is usually too narrow, so it needn't be nearer the real one than the gap without."], "caution": "Some of these results are doubtful; see the notes after them.", "structure": {"cell": {"a": 6.273, "b": 5.939, "c": 5.615, "beta": 91.84}, "sites": [["Rb", "2a", 0, 0, 0], ["Np", "2d", 0.5, 0, 0.5], ["O", "4e", 0.2228, 0.0892, 0.5247], ["O", "4e", 0.4172, 0.6796, 0.7207]], "relaxed_in": "r²SCAN", "starting_structure": "a calculated one from the Alexandria database"}, "values": {"electron_mass_mₑ": "over 50", "electron_masses_by_direction_mₑ": {"along b": "over 50", "along c": "over 50", "normal to the bc plane": "over 50"}, "electron_density_of_states_mass_mₑ": 30, "effective_density_of_conduction_states_at_300_K_per_cm3": 4.1e+21, "conduction_bottom_at": "zone-boundary point k = (0.5, 0, 0)", "distance_to_the_next_conduction_band_eV": 0.0, "hole_mass_mₑ": 2.4, "hole_masses_by_direction_mₑ": {"along b": 1.4, "at 2° from the normal to the ab plane": 2.2, "at 2° from a": 8.1}, "hole_density_of_states_mass_mₑ": 2.9, "effective_density_of_valence_states_at_300_K_per_cm3": 1.2e+20, "valence_top_at": "Γ", "distance_to_the_next_valence_band_eV": 0.0}, "ground_state": {"method": "r²SCAN", "program": "dft", "energy_above_hull_meV_per_atom": 26, "magnetic_order": "none"}, "notes_on_the_results": {"notes": ["Electrons, whose edge lies at the zone-boundary point k = (0.5, 0, 0): 59 mₑ along b, 60 along c and 1000 normal to the bc plane, with a harmonic mean of 87. Their density-of-states mass, with all bands and valleys, is 29.8 mₑ. At the edge's own wavevector, the next band lies 0.08 eV higher. Among the states within 0.1 eV of the edge, that vertical distance falls to zero.", "The gap of these bands, 1.47 eV, is well under HSE06's with spin–orbit coupling, 2.65, so their edges may be other states than the real ones, or have other shapes.", "The remaining notes are on the crystal's structure and ground state.", "Another structure of this formula, one built by analogy with a form of BaNpO₄, in space group P2_1/c too but with its atoms arranged differently, lies 16 meV per atom below the crystal."], "on_the_method": {"known_error": "We have no test on bands as narrow as its electrons', whose masses depend strongly on the functional, and whose real carriers often hop as small polarons."}}, "run_times": {"this_property": ["r²SCAN single point with band energies, 5 runs (12 atoms, 48 k-points): from 7 s (bands at 78 k-points) to 15 s (bands at 288 k-points) on 16 vCPUs (AMD EPYC), summing to 63 s.", "BoltzTraP2, band interpolation and Boltzmann transport (12 atoms, 6 bands, 591 irreducible k-points): 8 s on 4 vCPUs (Intel Xeon).", "Together these used 17 vCPU-minutes."]}}